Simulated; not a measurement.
{"formula": "Nd10Au3As8O10", "space_group": "I4/m", "property": "electric field gradients and quadrupole couplings", "method": {"name": "r²SCAN", "program": "our DFT code", "known_error": "These runs use's own PAW data, which differ from the ground state's."}, "notes": ["The gradients are for atoms at rest. Vzz is the tensor's principal value of largest size. A coupling is the size of eQVzz/h, for the isotope's tabulated quadrupole moment Q (Stone, IAEA, INDC(NDS)-0833, 2021). A site's number counts its element's sites in the structure's order.", "Spin–orbit coupling is left out, which can move the gradients at and beside Au. In our tests it moved some heavy elements' by next to nothing, and Bi's in Bi₂Se₃ by over half.", "In our tests on five metals of lanthanides with 4f in the core, each relaxed in both codes, our DFT code's and VASP's gradients at atoms other than the lanthanide and Pt differed by up to a quarter, and small ones and their asymmetries by more.", "Any hyperfine field from the 4f moments of Nd is left out.", "The remaining notes are on the crystal's structure and ground state.", "Nd is calculated as trivalent, with its 4f electrons held in the core, so their moment and levels are left out. Its PAW file is pslibrary's, regenerated with an added f projector that was set by agreement with VASP.", "The ground state's values with spin–orbit coupling are our DFT code's without it, plus the changes that VASP finds in r²SCAN, since our DFT code can't add it with our PAW files that hold 4f electrons in the core."], "structure": {"cell": {"a": 9.225, "c": 14.69}, "sites": [["Nd", "4e", 0, 0, 0.3388], ["Nd", "16i", 0.099, 0.2945, 0.1751], ["Au", "2a", 0, 0, 0], ["Au", "4c", 0, 0.5, 0], ["As", "8h", 0.1284, 0.7523, 0], ["As", "8h", 0.2633, 0.4042, 0], ["O", "4d", 0, 0.5, 0.25], ["O", "16i", 0.1007, 0.803, 0.2549]], "relaxed_in": "r²SCAN", "starting_structure": "a calculated one from the Materials Project"}, "values": {"sites": {"Nd1": {"Vzz_1e21_V_per_m2": null}, "Nd2": {"Vzz_1e21_V_per_m2": null}, "Au1": {"Vzz_1e21_V_per_m2": 24.1, "asymmetry": 0.0, "Vzz_axis": "along c", "isotope": "197Au", "quadrupole_coupling_size_MHz": 319, "highest_NQR_line_MHz": 159}, "Au2": {"Vzz_1e21_V_per_m2": 36.9, "asymmetry": 0.4, "Vzz_axis": "along c", "isotope": "197Au", "quadrupole_coupling_size_MHz": 488, "highest_NQR_line_MHz": 250}, "As1": {"Vzz_1e21_V_per_m2": -25.9, "asymmetry": 0.13, "isotope": "75As", "quadrupole_coupling_size_MHz": 195, "highest_NQR_line_MHz": 97.8}, "As2": {"Vzz_1e21_V_per_m2": -29.3, "asymmetry": 0.78, "isotope": "75As", "quadrupole_coupling_size_MHz": 220, "highest_NQR_line_MHz": 121}, "O1": {"Vzz_1e21_V_per_m2": 0.77, "asymmetry": 0.0, "isotope": "17O", "quadrupole_coupling_size_MHz": 0.474, "highest_NQR_line_MHz": 0.142}, "O2": {"Vzz_1e21_V_per_m2": -0.36, "asymmetry": 0.71, "isotope": "17O", "quadrupole_coupling_size_MHz": 0.224, "highest_NQR_line_MHz": 0.062}}}, "ground_state": {"method": "r²SCAN", "program": "our DFT code", "energy_above_hull_meV_per_atom": 0, "magnetic_order_without_4f_moments": "none"}, "notes_on_the_results": {"notes": ["In 10²¹ V/m², Vzz comes out as +3.68 (asymmetry 0.00) at Nd1 and +8.96 (asymmetry 0.47) at Nd2. That isn't given as a value, since the 4f electrons are frozen as a round shell, which leaves out their own gradient.", "By Löwdin's projections in our DFT code, Au1's d orbitals hold 9.58 electrons, and dxy + dx²−y² − (dxz + dyz)/2 − dz² is −0.19, with z along the axis of Vzz; Au2's d orbitals hold 9.57 electrons, and dxy + dx²−y² − (dxz + dyz)/2 − dz² is −0.14, with z along the axis of Vzz. These counts move charge from anions to cations, so they compare only between sites with like neighbours, and to about 0.03 electron. A positive imbalance makes Vzz more positive, but uneven p orbitals, which aren't counted, often outweigh it.", "The gradient at Au1 and Au2 is less sure than the known error says. Those of linear gold(I) were 11 to 38% too small, and those of square-planar gold(III) up to 1.9 mm/s off, most of all where the measured one is near zero.", "At As1, As2, O1 and O2, a coarser mesh of k-points may change the gradient by up to a quarter, or by 0.04 × 10²¹ V/m² where it is small."]}, "run_times": {"this_property": ["Our DFT code, r²SCAN single point with electric field gradients (31 atoms, 200 k-points): 3.0 min on 4 vCPUs (Intel Xeon).", "Our DFT code, r²SCAN single point with electric field gradients on a coarser k-mesh as a check (31 atoms, 5×5×5 k-mesh): 65 s on 4 vCPUs (Intel Xeon).", "Our DFT code, r²SCAN single point (31 atoms, 144 k-points): 34 s on 16 vCPUs (AMD EPYC).", "Together these used 26 vCPU-minutes."]}}